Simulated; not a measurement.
{"formula": "C2H5O3Re", "space_group": "P2_1/c", "property": "orbital make-up of the electronic states", "method": {"name": "r²SCAN+rVV10, with Löwdin's projections of the states", "program": "our DFT code", "known_error": "In our tests on 61 crystals, our DFT code and VASP agreed within 0.05 eV on a centre and 1 point on a share nine times in ten, but another choice of orbitals often changes a share by 10 to 60% of itself, and typically moves a centre by 0.1 eV, or by 0.3 for an early metal's d and 0.7 for a metal's p."}, "notes": ["Our DFT code projects the states on free atoms' orbitals, made orthogonal by Löwdin's method, and our own script averages over energy, so counts and shares are approximate.", "A shell's centre is the mean energy of the middle 80% of its filled states, over all its element's atoms, and its marks are the means around their 10% and 90% points. Its count includes its share of the bonds, so a formally empty shell has one too.", "What a shell has below the lowest energy that is counted, as in the 2s bands of N, O and F, is left out, so its count can be short.", "Energies are from the valence-band top, and states are counted down to −12 eV. A shell may have gaps between its marks, so its centre is a mean and needn't be a level. Weight in a distant band can pull a mark far out, and the centre too.", "The shares of the highest filled and the lowest empty state are means over any states that are degenerate with them. Those within 0.3 eV can differ, since a flatter band nearby can outweigh that state.", "The rest of the states lies in shells that aren't named, such as most elements' outer s, or in no orbital, as between the atoms. Most metals' empty p shells aren't projected on, so their neighbours' counts and shares take in part of that weight.", "These states are calculated without spin–orbit coupling, which would split Re 5d.", "The remaining notes are on the crystal's structure and ground state.", "In a crystal of molecules, the gap in r²SCAN+rVV10 was typically 35 to 45% narrower than by G₀W₀ in our tests."], "structure": {"cell": {"a": 6.302, "b": 4.914, "c": 15.461, "beta": 106.46}, "sites": [["Re", "4e", 0.1876, 0.1959, 0.1869], ["H", "4e", 0.091, 0.239, 0.477], ["H", "4e", 0.273, -0.0204, 0.0046], ["H", "4e", 0.3527, 0.221, 0.4594], ["H", "4e", 0.3612, 0.5391, 0.1015], ["H", "4e", 0.4664, 0.7515, 0.8697], ["C", "4e", 0.2636, 0.2013, 0.0053], ["C", "4e", 0.3629, 0.1836, 0.5998], ["O", "4e", 0.0723, 0.6764, 0.8566], ["O", "4e", 0.1902, 0.6508, 0.6824], ["O", "4e", 0.3204, 0.1798, 0.791]], "relaxed_in": "r²SCAN+rVV10", "starting_structure": "a measured one from the Crystallography Open Database"}, "values": {"filled_shells": {"Re 5d": {"electrons_per_atom": 4.0, "centre_eV": -3.77, "lower_mark_eV": -4.7, "upper_mark_eV": -2.2}, "H 1s": {"electrons_per_atom": 0.7, "centre_eV": -3.58, "lower_mark_eV": -8.8, "upper_mark_eV": -0.8}, "C 2p": {"electrons_per_atom": 3.3, "centre_eV": -2.79, "lower_mark_eV": -5.5, "upper_mark_eV": -0.5}, "O 2p": {"electrons_per_atom": 4.6, "centre_eV": -2.0, "lower_mark_eV": -4.3, "upper_mark_eV": -0.4}}, "shares_within_0.3_eV_of_the_valence_band_top_percent": {"O 2p": 44, "C 2p": 33, "H 1s": 11, "Re 5d": 6, "the rest": 5}, "shares_within_0.3_eV_of_the_conduction_band_bottom_percent": {"Re 5d": 52, "O 2p": 40, "H 1s": 2, "C 2p": 1, "the rest": 4}, "shares_of_the_highest_filled_state_percent": {"O 2p": 45, "C 2p": 34, "H 1s": 11, "Re 5d": 6, "the rest": 5}, "shares_of_the_lowest_empty_state_percent": {"Re 5d": 52, "O 2p": 40, "H 1s": 3, "C 2p": 1, "the rest": 4}}, "ground_state": {"method": "r²SCAN+rVV10", "program": "our DFT code", "energy_above_hull_meV_per_atom": 213, "magnetic_order": "none"}, "notes_on_the_results": {"notes": ["The remaining notes are on the crystal's structure and ground state.", "Its volume ends 6% smaller than in the measured structure from which it began. The calculation leaves out thermal and zero-point expansion."]}, "run_times": {"this_property": ["Our DFT code, r²SCAN+rVV10 single point with density of states (44 atoms, 60 k-points, 396-point k-mesh for the density of states): 47 s on 16 vCPUs (AMD EPYC)."]}}